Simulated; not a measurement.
{"material": "amorphous SiO₂/largely crystalline HfO₂ with an oxide layer of 75% Bi and 25% La", "family": "dipole layers between amorphous silica and largely crystalline hafnia", "design": {"dopant": "La", "codopant": "Bi", "share": 75}, "added_cations_1e14_per_cm2": {"Bi": 5.44, "La": 1.81}, "method": "Learned potentials made this structure. NEP89 quenched the two films, and PET-MAD relaxed them, and then, with every mass set to 25 u, melted the middle of the stack at 5000 K, held it at 3200 K for 4.5 ps, cooled it to 1400 K in 9 ps and then to 100 K, and relaxed it. r²SCAN at 500 eV (PAW, Γ point, dipole correction) then relaxed it for up to 12 steps, towards 0.12 eV/Å. Atoms tagged 0 stayed where the potentials put them, and those tagged 2 moved as one body. The undoped stacks' and crystalline oxides' values were calculated beforehand in the DFT code, with the same PAW files. A threshold shift is the vacuum step of a blank, which is the same stack with a layer of HfO₂, less this stack's.", "check_against_measurements": "This method missed its check: for six elements, differences between mean shifts were 0.32 V off, where 0.25 was allowed and predicting no change gives 0.44. That supports a large change's direction, and not its size. The other quantities are unchecked. No measured shift was compared for Bi.", "limits": "There is no silicon channel, gate metal or fixed charge, and the layer was put at the interface by hand. The potentials have no explicit long-range electrostatics. PET-MAD's energies favour large dipoles more than r²SCAN's do, so it probably exaggerates differences between layers. The slab's free faces can set its gap. The melt's height is fixed by an assumed volume for each oxide, which the added thickness mostly repeats.", "note": "This is one small glass. Its step scatters from glass to glass by 0.6 to 1.2 V, depending on the layer, so only the mean of many is a prediction. A state's shares are as the DFT code divides it among the atoms, and another division would give other shares.", "zero_of_the_shifts": "The blank only adds HfO₂ to HfO₂, which should shift nothing, yet its vacuum step lies 0.26 ± 0.05 V from that of the stack with no layer, for an unknown cause. So the zero of these shifts is unsure by about that much, and those from the blank were mostly more negative than the measured ones.", "threshold_shift_of_all_cells_V": {"mean": -0.705, "standard_error": 0.06, "cells": 126, "mean_from_the_stack_with_no_layer": -0.448}, "r2SCAN": {"vacuum_step_hafnia_less_silica_eV": -1.017, "slab_gap_eV": 3.623, "highest_filled_state_shares": {"O": 0.94, "Si": 0.0, "Hf": 0.04, "La": 0.0, "Bi": 0.01}, "lowest_empty_state_shares": {"O": 0.44, "Si": 0.01, "Hf": 0.04, "La": 0.03, "Bi": 0.48}, "threshold_shift_V": -0.986, "largest_force_left_eV_per_angstrom": 0.069, "dopants": {"Bi": {"effective_coordination_number": 3.72, "oxygen_bond_angstrom": 2.205, "share_of_its_oxygens_on_Si": 0.42, "share_of_its_oxygens_on_Hf": 0.58}, "La": {"effective_coordination_number": 5.81, "oxygen_bond_angstrom": 2.417, "share_of_its_oxygens_on_Si": 0.2, "share_of_its_oxygens_on_Hf": 0.8}}, "Si_O_Si_bridges": 42, "oxygens_on_one_Si": 12, "O_O_bonds": 0}, "structure_from_the_learned_potentials": {"cell_angstrom": [10.5, 10.5, 30.0], "elements": "O O Si O Si Si Si O O O O Si O O O O O O O Si O Si O Si O Si Si O O Si O Si O O O O O Si O O Si O Si Si O O Si O O O O Si Si O O O Si O Si O O O O O O O O Si O Si Si O Hf O O Hf O Hf O O Hf O Hf O O O O O Hf Hf O O Hf O O O O Hf O O Hf O O O O O O O Hf Hf O O O O Hf O Hf O Hf Hf O O Hf Hf Hf O O Hf O O Hf O Hf O O O O Hf O Hf O O O O O La O O O Bi O Bi O Bi O O O Bi Bi La O Bi O O", "tags": "01110001101101101001010101101101101111000100010111111011000110001001110122111111122221211221121121211211112212212122222112221121222221112211212111111111111111111111", "positions_angstrom": [[1.367, 3.552, 9.084], [1.937, 5.463, 12.691], [6.963, 4.732, 9.569], [5.954, 4.564, 13.202], [2.68, 0.043, 7.288], [1.785, 3.06, 7.587], [7.221, 2.867, 5.972], [7.928, 0.791, 11.047], [9.89, 2.518, 10.735], [1.906, 1.447, 7.52], [0.726, 7.573, 11.357], [4.922, 8.566, 11.985], [5.672, 4.278, 8.675], [1.26, 0.149, 16.731], [4.481, 9.53, 13.17], [3.459, 10.0, 8.634], [1.678, 3.082, 11.76], [0.466, 3.497, 6.662], [2.461, 7.602, 8.614], [2.142, 7.017, 16.485], [6.526, 1.433, 5.571], [10.318, 9.871, 13.661], [8.234, 2.994, 7.324], [7.595, 9.768, 10.61], [9.153, 5.465, 6.594], [6.208, 5.94, 12.377], [1.926, 3.882, 13.192], [6.089, 9.77, 6.805], [6.343, 9.11, 11.377], [8.322, 2.364, 11.153], [8.081, 5.749, 8.913], [10.467, 8.937, 10.886], [0.203, 5.054, 10.762], [5.876, 3.805, 6.185], [8.886, 6.401, 15.247], [0.187, 10.054, 12.059], [6.428, 5.6, 10.827], [6.528, 3.041, 13.517], [10.291, 7.312, 7.908], [7.688, 7.738, 7.383], [4.943, 3.433, 7.496], [8.855, 8.753, 10.831], [8.811, 6.591, 7.715], [9.366, 3.856, 6.442], [3.839, 0.305, 6.141], [3.82, 8.519, 10.77], [5.399, 0.698, 6.537], [1.264, 9.506, 14.318], [9.299, 8.565, 13.774], [7.456, 6.735, 13.054], [1.097, 6.651, 15.324], [0.635, 6.078, 11.935], [8.868, 7.014, 13.737], [5.242, 8.067, 8.595], [7.542, 3.334, 10.129], [3.433, 6.01, 16.525], [3.756, 8.474, 9.166], [8.5, 3.417, 5.053], [6.584, 8.789, 7.972], [7.93, 2.87, 12.662], [9.65, 0.567, 14.477], [1.533, 9.385, 6.992], [3.312, 3.668, 7.285], [7.314, 9.8, 9.021], [5.593, 1.785, 13.154], [0.505, 9.265, 9.385], [5.182, 1.82, 7.728], [2.182, 9.957, 15.581], [9.953, 6.044, 13.043], [0.659, 3.506, 10.545], [1.046, 8.33, 8.171], [3.198, 3.3, 13.947], [8.511, 9.628, 23.413], [5.013, 0.563, 24.94], [8.997, 3.9, 16.42], [1.453, 5.205, 19.097], [3.209, 3.954, 19.003], [4.951, 5.295, 19.566], [8.64, 6.292, 17.908], [5.098, 6.778, 21.213], [10.341, 2.642, 20.782], [10.258, 5.496, 23.131], [1.506, 4.377, 23.417], [3.261, 0.24, 23.128], [3.259, 5.487, 23.122], [1.236, 4.33, 17.063], [10.261, 0.245, 23.12], [8.63, 4.078, 21.357], [0.006, 4.993, 15.561], [6.761, 6.963, 24.513], [1.509, 0.562, 24.941], [7.138, 8.507, 16.357], [5.118, 0.256, 19.533], [1.506, 3.004, 24.891], [3.756, 9.038, 19.128], [6.91, 4.394, 19.559], [5.006, 3.005, 24.895], [8.732, 5.315, 19.689], [3.258, 2.961, 22.935], [5.272, 10.392, 17.353], [6.8, 2.784, 20.832], [8.508, 5.816, 24.947], [1.513, 8.883, 21.084], [1.569, 4.082, 21.129], [8.306, 6.888, 20.876], [8.491, 9.432, 21.276], [10.259, 8.218, 22.934], [6.76, 8.217, 22.93], [6.655, 8.026, 20.782], [10.26, 6.966, 24.519], [5.01, 5.814, 24.936], [5.042, 1.616, 21.078], [10.261, 2.969, 22.933], [8.539, 1.605, 21.001], [3.261, 6.96, 24.51], [3.26, 8.213, 22.926], [10.261, 1.712, 24.515], [6.762, 0.244, 23.123], [6.761, 1.71, 24.518], [3.216, 2.649, 20.745], [6.783, 9.408, 19.315], [8.511, 0.562, 24.941], [1.51, 9.627, 23.412], [3.26, 1.71, 24.519], [10.069, 8.082, 20.846], [4.914, 4.086, 21.202], [8.509, 8.257, 24.887], [3.46, 7.959, 20.848], [5.009, 8.255, 24.884], [8.512, 3.004, 24.889], [5.009, 4.372, 23.416], [6.761, 5.492, 23.125], [8.51, 4.379, 23.419], [6.029, 6.956, 18.953], [3.088, 6.327, 19.767], [10.162, 1.311, 19.013], [1.512, 8.256, 24.885], [5.011, 9.626, 23.412], [5.01, 9.409, 21.273], [8.418, 0.236, 19.471], [1.512, 5.815, 24.942], [9.796, 9.06, 19.074], [6.755, 2.965, 22.938], [6.759, 1.499, 19.215], [2.755, 8.541, 16.228], [10.011, 1.75, 16.475], [5.341, 4.468, 17.582], [3.428, 1.307, 19.137], [3.308, 0.524, 15.132], [7.084, 4.869, 16.263], [5.017, 7.017, 12.495], [3.64, 1.04, 13.1], [0.635, 3.708, 14.222], [3.476, 3.832, 16.689], [0.129, 6.323, 20.163], [1.309, 6.961, 17.878], [1.522, 1.494, 20.943], [5.126, 8.161, 17.397], [6.775, 0.111, 15.906], [1.601, 10.39, 19.081], [6.75, 3.03, 15.136], [9.212, 8.074, 17.018], [10.216, 3.977, 19.232], [8.359, 0.343, 17.279]]}, "structure_after_r2SCAN": {"cell_angstrom": [10.5, 10.5, 30.0], "elements": "O O Si O Si Si Si O O O O Si O O O O O O O Si O Si O Si O Si Si O O Si O Si O O O O O Si O O Si O Si Si O O Si O O O O Si Si O O O Si O Si O O O O O O O O Si O Si Si O Hf O O Hf O Hf O O Hf O Hf O O O O O Hf Hf O O Hf O O O O Hf O O Hf O O O O O O O Hf Hf O O O O Hf O Hf O Hf Hf O O Hf Hf Hf O O Hf O O Hf O Hf O O O O Hf O Hf O O O O O La O O O Bi O Bi O Bi O O O Bi Bi La O Bi O O", "tags": "01110001101101101001010101101101101111000100010111111011000110001001110122111111122221211221121121211211112212212122222112221121222221112211212111111111111111111111", "positions_angstrom": [[1.367, 3.552, 9.084], [2.079, 5.548, 12.571], [6.954, 4.752, 9.576], [6.148, 4.694, 13.247], [2.68, 0.043, 7.288], [1.785, 3.06, 7.587], [7.221, 2.867, 5.972], [7.948, 0.843, 11.024], [9.921, 2.562, 10.72], [1.906, 1.447, 7.52], [0.752, 7.644, 11.361], [4.946, 8.624, 11.982], [5.672, 4.278, 8.675], [1.408, 0.303, 16.616], [4.49, 9.624, 13.123], [3.459, 10.0, 8.634], [1.752, 3.138, 11.71], [0.466, 3.497, 6.662], [2.461, 7.602, 8.614], [2.295, 7.173, 16.342], [6.526, 1.433, 5.571], [10.438, 10.016, 13.59], [8.234, 2.994, 7.324], [7.613, 9.816, 10.606], [9.153, 5.465, 6.594], [6.323, 6.043, 12.359], [2.08, 3.978, 13.097], [6.089, 9.77, 6.805], [6.358, 9.174, 11.369], [8.362, 2.407, 11.148], [8.081, 5.749, 8.913], [10.489, 9.004, 10.891], [0.239, 5.103, 10.757], [5.876, 3.805, 6.185], [8.993, 6.578, 15.177], [0.261, 10.182, 11.978], [6.398, 5.642, 10.807], [6.636, 3.127, 13.496], [10.291, 7.312, 7.908], [7.688, 7.738, 7.383], [4.943, 3.433, 7.496], [8.88, 8.821, 10.851], [8.811, 6.591, 7.715], [9.366, 3.856, 6.442], [3.839, 0.305, 6.141], [3.846, 8.497, 10.768], [5.399, 0.698, 6.537], [1.41, 9.684, 14.199], [9.46, 8.678, 13.681], [7.635, 6.848, 12.891], [1.242, 6.823, 15.183], [0.729, 6.138, 11.898], [9.002, 7.138, 13.657], [5.242, 8.067, 8.595], [7.546, 3.366, 10.14], [3.582, 6.161, 16.384], [3.756, 8.474, 9.166], [8.5, 3.417, 5.053], [6.584, 8.789, 7.972], [8.043, 2.939, 12.657], [9.756, 0.693, 14.413], [1.533, 9.385, 6.992], [3.312, 3.668, 7.285], [7.314, 9.8, 9.021], [5.697, 1.909, 13.038], [0.505, 9.265, 9.385], [5.182, 1.82, 7.728], [2.329, 10.12, 15.466], [10.106, 6.09, 13.078], [0.684, 3.549, 10.546], [1.046, 8.33, 8.171], [3.389, 3.424, 13.796], [8.704, 9.726, 23.264], [5.206, 0.661, 24.792], [9.136, 4.067, 16.234], [1.62, 5.345, 18.945], [3.372, 4.097, 18.838], [5.121, 5.436, 19.429], [8.788, 6.438, 17.779], [5.284, 6.898, 21.06], [10.522, 2.771, 20.632], [10.451, 5.593, 22.983], [1.699, 4.474, 23.268], [3.454, 0.338, 22.98], [3.452, 5.585, 22.974], [1.379, 4.488, 16.896], [10.454, 0.343, 22.972], [8.826, 4.195, 21.202], [0.147, 5.167, 15.399], [6.953, 7.061, 24.365], [1.701, 0.66, 24.793], [7.313, 8.678, 16.22], [5.304, 0.394, 19.378], [1.699, 3.102, 24.743], [3.944, 9.171, 18.977], [7.082, 4.531, 19.424], [5.198, 3.103, 24.747], [8.911, 5.44, 19.548], [3.451, 3.059, 22.786], [5.462, 10.532, 17.219], [6.981, 2.91, 20.683], [8.7, 5.913, 24.799], [1.705, 8.999, 20.935], [1.749, 4.201, 20.976], [8.487, 7.017, 20.721], [8.678, 9.548, 21.135], [10.452, 8.316, 22.786], [6.952, 8.314, 22.782], [6.84, 8.156, 20.637], [10.453, 7.063, 24.371], [5.202, 5.912, 24.788], [5.228, 1.738, 20.935], [10.454, 3.067, 22.785], [8.721, 1.724, 20.869], [3.453, 7.058, 24.361], [3.452, 8.311, 22.778], [10.454, 1.81, 24.366], [6.954, 0.342, 22.975], [6.953, 1.808, 24.37], [3.4, 2.773, 20.6], [6.976, 9.544, 19.173], [8.704, 0.66, 24.792], [1.702, 9.725, 23.264], [3.453, 1.808, 24.371], [10.252, 8.199, 20.704], [5.088, 4.209, 21.049], [8.702, 8.355, 24.738], [3.646, 8.087, 20.701], [5.202, 8.353, 24.736], [8.704, 3.102, 24.74], [5.202, 4.47, 23.268], [6.953, 5.589, 22.976], [8.703, 4.477, 23.27], [6.183, 7.11, 18.798], [3.254, 6.465, 19.624], [10.346, 1.454, 18.888], [1.705, 8.353, 24.737], [5.204, 9.724, 23.264], [5.2, 9.528, 21.122], [8.604, 0.363, 19.343], [1.705, 5.912, 24.794], [9.992, 9.199, 18.944], [6.948, 3.063, 22.789], [6.948, 1.638, 19.076], [2.904, 8.702, 16.098], [10.185, 1.936, 16.414], [5.51, 4.61, 17.448], [3.616, 1.455, 18.989], [3.437, 0.71, 15.033], [7.201, 4.992, 16.116], [5.133, 7.106, 12.559], [3.746, 1.167, 12.995], [0.824, 3.81, 14.153], [3.636, 3.981, 16.552], [0.304, 6.441, 20.025], [1.464, 7.099, 17.734], [1.71, 1.618, 20.804], [5.296, 8.307, 17.244], [6.966, 0.274, 15.772], [1.783, 10.523, 18.962], [6.823, 3.076, 15.114], [9.363, 8.225, 16.889], [10.391, 4.103, 19.064], [8.534, 0.497, 17.16]]}, "run_times": ["melt and quench of 2 cells with the learned potential PET-MAD, 64 runs (164 atoms): 2,636 to 8,797 s each on 4 vCPUs (AMD EPYC, Intel Xeon).", "r²SCAN relaxation, 127 runs (164 atoms): 116 to 1,249 s each on 16 vCPUs (AMD EPYC, Intel Xeon).", "HSE06 single point, 4 runs (164 atoms): 659 to 1,110 s each on 16 vCPUs (Intel Xeon)."]}